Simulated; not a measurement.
{"formula": "CaVSb2O8", "space_group": "Cmmm", "property": "magnetic ordering temperature, exchange couplings and magnons", "method": {"name": "r²SCAN+U (U = 1 eV on V) fit to collinear orders' energies, with a classical Monte Carlo", "program": "The DFT code and UppASD 6.0.2", "known_error": "On oxides and fluorides with a U it was mostly too low, and came within a quarter of the measured ordering temperature for 7 of 9 in our first test but only 1 of 11 in a second, where it gave 0.1 to 2 times the measured one, and it was far too high for a ferromagnetic iodide."}, "notes": ["The couplings are from the energies of collinear orders, with the relaxed crystal held. 10 runs were made, in cells of up to 24 atoms. The k-meshes have 72 points.", "They are fitted to E = −Σ J e·e over pairs of unit vectors, so a positive J favours parallel spins. There are 5 couplings, out to 9.1 Å, which take in those of longer bonds. The fit has no separate term for one bond within that reach, at 6.91 Å, so its coupling is either missing or taken in by others. They have as many terms as there are energies, so nothing tests the fit.", "The magnons are from linear spin-wave theory without anisotropy.", "The Curie–Weiss temperature is much rougher than an ordering temperature, and can have the wrong sign where couplings compete.", "A coupling's neighbours are the number of such pairs that an atom of its first site has, on average.", "With the same couplings, quantum spins S would have mean-field and Curie–Weiss temperatures (S + 1)/S times as large as these classical ones.", "With a U the couplings and magnons may still be too strong. Classical spins order too low, which can hide that in the temperature.", "The values leave out spin–orbit coupling.", "The remaining notes are on the crystal's structure and ground state.", "r²SCAN+U can choose the wrong magnetic order, or give one to a crystal that really has none.", "A U can give moments to a compound with one d electron that really has none, as it does the metal SrVO₃, and VO₂, whose ions really pair."], "caution": "Some of these results are doubtful; see the notes after them.", "values": {"neel_temperature_K": 5.2, "mean_field_temperature_K": 10, "curie_weiss_temperature_K": -13, "model_keeps_the_order": true, "magnon_bandwidth_meV": 6.1, "fastest_magnon_speed_km_per_s": 3.2, "slowest_magnon_speed_km_per_s": 0.7, "mean_spins_with_what_they_induce_μB": {"V": 1.0}, "chief_couplings": [{"pair": "V–V", "distance_Å": 4.77, "neighbours": 4, "spins": "opposed", "J_meV": -0.75}, {"pair": "V–V", "distance_Å": 6.27, "neighbours": 2, "spins": "opposed", "J_meV": -0.04}, {"pair": "V–V", "distance_Å": 6.56, "neighbours": 2, "spins": "parallel", "J_meV": -0.17}, {"pair": "V–V", "distance_Å": 7.88, "neighbours": 8, "spins": "parallel", "J_meV": 0.0}, {"pair": "V–V", "distance_Å": 9.08, "neighbours": 4, "spins": "opposed", "J_meV": 0.01}]}, "structure": {"cell": {"a": 6.561, "b": 6.913, "c": 6.27}, "sites": [["Ca", "2a", 0, 0, 0], ["V", "2d", 0, 0, 0.5], ["Sb", "4l", 0, 0.5, 0.2551], ["O", "4i", 0, 0.3234, 0], ["O", "4j", 0, 0.3031, 0.5], ["O", "8o", 0.2036, 0, 0.2857]], "relaxed_in": "r²SCAN+U (U = 1 eV on V)", "starting_structure": "a calculated one from the Alexandria database"}, "ground_state": {"method": "r²SCAN+U", "program": "dft", "energy_above_hull_meV_per_atom": 122, "magnetic_order": "antiferromagnetic"}, "notes_on_the_results": {"notes": ["All of one atom's couplings add up to: V +2.70 meV. In such a sum each counts as positive where it favours this order. In the model, parallel spins lie 3.1 meV per spin above this order, with the structure held.", "In the model this order is stable against every small turn, so no spiral, canting or other order lies lower.", "In one direction its order has next to no stiffness, since its layers or chains are hardly coupled or since couplings cancel, and a lone layer or chain of such spins never quite orders. So the Monte Carlo's figure is only an estimate: the temperature at which the order spreads across the finite sample that was simulated, or across one of its layers. Whether and where the real crystal orders would depend on its anisotropy and on quantum fluctuations, which are left out."]}, "run_times": {"this_property": ["r²SCAN+U single point, 10 runs (24 atoms, 72 k-points, spin-polarised): 8 to 22 s each on 16 vCPUs, summing to 2.4 min.", "UppASD, classical Heisenberg Monte Carlo temperature scan with the model's ground state and spin waves (2 spins and 20 couplings per cell, supercells of some thousands of spins): 20 s on 16 vCPUs (AMD EPYC).", "Together these used 43 vCPU-minutes."]}}